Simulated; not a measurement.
{"formula": "CrFe2Rh", "space_group": "I4/mmm", "property": "surface energy and work function", "of": {"face": "(1 0 1)", "terminations": ["Cr, with Fe at 0.83 Å beneath it as cut", "Fe, with Rh at 0.83 Å beneath it as cut"]}, "method": {"name": "r²SCAN on a slab", "program": "dft", "known_error": "In our r²SCAN tests on four faces of Fe and Ni, work functions were 0.25 to 1.0 eV too low, and Fe's mean surface energy matched measurement; other magnets' are untested."}, "notes": ["The slab was started in the crystal's magnetic order, and no other was tried at the face.", "The surface stress is rough: in our test on one face of a metal, it went from 0.8 to 1.9 N/m with the mesh and the thickness.", "The moments are sizes, for each element's outermost atoms, however deep those lie. Each is within a sphere whose radius is about 0.4 of its atom's shortest bond, so a change in that bond at the face changes the value by that alone.", "The cut breaks 25.7 Cr–Fe (2.64 Å), 12.9 Cr–Rh (2.63 Å), 12.9 Fe–Fe (2.63 Å) and 12.9 Fe–Rh (2.64 Å) bonds per nm², for the two new faces together.", "The slab's two sides differ, so its energy and stress are their means, and any pair of numbers is in the order of the terminations.", "The slab is bare and stoichiometric. A learned potential (PET-OMat) chose its cut and starting positions, from which r²SCAN relaxed it, with its middle held. A reconstruction may have been missed, and no other thickness was tried.", "The remaining notes are on the crystal's structure and ground state.", "r²SCAN puts the magnetic metals Cr, Fe and Co too low in energy beside many of their compounds, so one that has been made can seem unstable, most of all where that element is among its competing phases.", "r²SCAN can give a metal moments that are too large, or that the real one lacks, and can choose the wrong order."], "structure": {"cell": {"a": 3.722, "c": 7.489}, "sites": [["Cr", "2a", 0, 0, 0], ["Fe", "4d", 0, 0.5, 0.25], ["Rh", "2b", 0, 0, 0.5]], "relaxed_in": "r²SCAN", "starting_structure": "a calculated one from the Alexandria database", "slab": {"atoms": 16, "thickness_A": 13.3, "surface_cell": {"a": 3.72, "b": 4.58, "gamma": 114.0}}}, "values": {"mean_surface_energy_J_per_m2": 2.27, "work_function_eV": [3.62, 4.18], "mean_tensile_surface_stress_averaged_over_directions_N_per_m": 1.5, "outer_atoms_move_out_from_slab_middle_A": [{"Cr": -0.02}, {"Fe": -0.23}], "moment_within_spheres_of_topmost_atoms_μB": [{"Cr": 3.67, "Fe": 3.06, "Rh": 0.44}, {"Cr": 2.89, "Fe": 3.22, "Rh": 0.63}], "their_moment_within_spheres_in_the_crystal_μB": [{"Cr": 3.09, "Fe": 2.99, "Rh": 0.43}, {"Cr": 3.09, "Fe": 2.99, "Rh": 0.43}]}, "ground_state": {"method": "r²SCAN", "program": "dft", "energy_above_hull_meV_per_atom": 102, "magnetic_order": "ferrimagnetic"}, "notes_on_the_results": {"notes": ["Another cut of this face gives 2.3 J/m²."]}, "run_times": {"this_property": ["The learned potential PET-OMat, first guess at the structure, which DFT may not use (4 atoms): 8 s on 4 vCPUs (Intel Xeon).", "The learned potential PET-OMat, screening and relaxations of candidate slabs, 3 runs (at most 96 atoms): from 20 s (1 face) to 82 s (13 faces) on 16 vCPUs, summing to 2.0 min.", "r²SCAN relaxation in a fixed cell, 4 runs (spin-polarised, cell with vacuum): from 85 s (12 atoms, 100 k-points, 5 steps) to 13 min (32 atoms, 50 k-points, 5 steps) on 16 vCPUs, summing to 23 min.", "r²SCAN single point, 5 runs (spin-polarised): from 61 s (12 atoms, 225 k-points, cell with vacuum) to 3.6 min (32 atoms, 105 k-points, cell with vacuum) on 16 vCPUs, summing to 11 min.", "r²SCAN single point, 3 runs (4 atoms, spin-polarised): from 2.3 min (4,050 k-points) to 13 min (4,092 k-points) on 4 vCPUs, summing to 21 min.", "Together these used 11 vCPU-hours.", "These runs were for 4 cuts of its faces together."]}}